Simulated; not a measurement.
{"formula": "GeI2", "space_group": "R-3m", "property": "spin–orbit splittings at the band edges", "method": {"name": "r²SCAN with spin–orbit coupling", "program": "dft", "known_error": "In our tests on 11 semiconductors with no atom heavier than tellurium, r²SCAN's split-off energies were typically 5% under the measured ones (in Carrier and Wei, arXiv:cond-mat/0403409), while its gaps are usually too narrow, and its spin splittings have had only one test against measurement (Sakano et al., arXiv:1205.3005)."}, "notes": ["The bands, and so the gap, were made self-consistent with spin–orbit coupling, with no atom moved.", "The crystal has an inversion, which with time reversal keeps every level twofold, so no band's spins are split.", "Coordinates of k are in the reciprocal axes of the conventional cell.", "The remaining notes are on the crystal's structure and ground state.", "The gap of a halide in r²SCAN+rVV10 is typically 25 to 35% too narrow, by our tests.", "With spin–orbit coupling a gap in r²SCAN+rVV10 is usually too narrow, so it needn't be nearer the real one than the gap without."], "structure": {"cell": {"a": 4.22, "c": 20.839}, "sites": [["Ge", "3a", 0, 0, 0], ["I", "6c", 0, 0, 0.2494]], "relaxed_in": "r²SCAN+rVV10", "starting_structure": "a calculated one from the Materials Project"}, "values": {"r²SCAN_gap_without_the_coupling_eV": 2.22, "r²SCAN_gap_with_the_coupling_eV": 2.09, "valence_top_at": "near k = (0.06, 0, 1.47)", "conduction_bottom_at": "zone-boundary point k = (0, 0, 1.5)", "valence_spin_splitting_meV": 0, "valence_spin_splitting_coefficient_α_eV_Å": 0, "conduction_spin_splitting_meV": 0, "conduction_spin_splitting_coefficient_α_eV_Å": 0}, "measured": ["Measured on GeI2 (P-3m1): band gap 2.59 eV (optical measurement)."], "ground_state": {"method": "r²SCAN+rVV10", "program": "dft", "energy_above_hull_meV_per_atom": 0, "magnetic_order": "none"}, "notes_on_the_results": {"notes": ["Without the coupling, neither edge is a threefold level that lies clear of the other bands, so no split-off energy is given.", "The remaining notes are on the crystal's structure and ground state.", "The crystal's relaxation began in space group P-3m1 with 9 atoms in the primitive cell, and ended within 0.03 Å of the higher symmetry of space group R-3m."]}, "run_times": {"this_property": ["r²SCAN single point, 2 runs (3 atoms): 4 s (108 k-points) and 7 s (392 k-points) on 4 vCPUs (AMD EPYC).", "r²SCAN single point with band energies, 3 runs (3 atoms, 108 k-points): from 5 s (bands at 30 k-points) to 6 s (bands at 69 k-points) on 4 vCPUs (AMD EPYC), summing to 16 s.", "r²SCAN+SOC single point with band energies (3 atoms, 108 k-points, with a search for the band edges over many further k-points): 9 s on 4 vCPUs (AMD EPYC).", "Together these used 2.4 vCPU-minutes."]}}